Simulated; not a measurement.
{"formula": "RbReF6", "space_group": "R-3m", "property": "relaxed structure and formation energy", "method": {"name": "r²SCAN", "program": "our DFT code", "known_error": "On oxides and halides in our tests, it missed measured formation enthalpies by 0.07 eV per atom and volumes by 1% on average. Its competing phases and elements may have used any of our builds. Put on one zero, their energies agreed within 0.13 meV per atom in nine of ten, but about one magnetic run in fifty ended in another state."}, "notes": ["A learned potential took the relaxation's first steps, and DFT finished it. No distortion of lower symmetry was looked for, except any that an order of spins or orbitals brings, so the crystal may be unstable against one.", "The values with spin–orbit coupling rest on a further run, with no atom moved and the spins started along c. All the others leave it out.", "The hull is built from a list of measured and predicted phases of these elements, in the same method. Most of those were relaxed by a learned potential and then loosely by DFT, which in a few left the potential's cell as it was.", "In our tests the cohesive energies of 22 transition metals missed by 0.4 eV per atom on average, and a compound carries its elements' errors in proportion.", "The formation energy is relative to bcc Rb, hcp Re and F₂ molecules.", "Our list of phases has no other structure of this formula, so none was compared.", "The magnetic orders were compared without spin–orbit coupling, which is strong on Re, and can change which is lowest.", "r²SCAN can choose the wrong magnetic order, or give one to a crystal that really has none."], "caution": "Some of these results are doubtful; see the notes after them.", "values": {"formation_energy_eV_per_atom": -2.64, "energy_above_hull_meV_per_atom": 0, "cohesive_energy_eV_per_atom": 4.34, "band_gap_eV": 0.34, "gap_is_direct": true, "least_direct_gap_eV": 0.34, "density_g_per_cm3": 4.84, "volume_Å3_per_atom": 16.55, "magnetic_order": "ferromagnetic", "kind_of_order_is_decided_in_this_method": false, "net_moment_μB_per_formula_unit": 2.0, "formation_energy_with_spin_orbit_eV_per_atom": -2.639, "band_gap_with_spin_orbit_eV": 0.37, "dimensions_of_bonding": 3, "is_polar": false, "nearest_neighbours_Å": {"Re–F": 1.89, "Rb–F": 2.95}, "neighbours": {"Rb": "12 F (6 at 2.95 and 6 at 3.11 Å)", "Re": "6 F at 1.89 Å [ReF₆ octahedron]", "F": "1 Re at 1.89 Å and 2 Rb at 2.95 and 3.11 Å"}, "shortest_distances_of_other_pairs_Å": {"Rb–Re": 3.84}, "lowest_mixture_of_other_formulas": [{"formula": "Rb2ReF7", "space_group": "Pmmn", "share_of_atoms": 0.625, "formation_energy_eV_per_atom": -2.76, "structure_is_by_analogy": true}, {"formula": "ReF6", "space_group": "Pnma", "share_of_atoms": 0.219, "formation_energy_eV_per_atom": -2.344, "structure_is_from": "the Materials Project"}, {"formula": "ReF4", "space_group": "P-1", "share_of_atoms": 0.156, "formation_energy_eV_per_atom": -2.279, "structure_is_from": "our own calculations"}], "energy_above_that_mixture_meV_per_atom": -47}, "structure": {"cell": {"a": 7.731, "c": 7.671}, "sites": [["Rb", "3a", 0, 0, 0], ["Re", "3b", 0, 0, 0.5], ["F", "18h", 0.1135, 0.8865, 0.6468]], "relaxed_in": "r²SCAN", "before_relaxation": {"source": "a calculated one, made by putting other elements into a structure from the Materials Project or the Crystallography Open Database and relaxing it with the learned potential PET-OMat", "space_group": "R-3m", "cell": {"a": 7.886, "c": 8.013}, "sites": [["Rb", "3a", 0, 0, 0], ["Re", "3b", 0, 0, 0.5], ["F", "18h", 0.113, 0.887, 0.642]]}}, "repeats": [{"of": "relaxation and ground state", "report": ["VASP relaxed RbReF₆ again in r²SCAN, from our DFT code's structure but with its own starting spins, with VASP's own PAW files and energies of the elements. Our DFT code's values are in brackets.", "It has space group R-3m, with a = 7.736 Å (7.731 Å), c = 7.669 Å (7.671 Å), and no atom shifted by more than 0.004 Å within the cell.", "Formation energy: −2.654 eV per atom (−2.640).", "Volume: 16.56 Å³ per atom (16.55).", "Gap: 0.38 eV (0.34).", "Net moment: 2.00 μB per formula unit (2.00).", "Largest site moment: 0.93 μB (0.91).", "Magnetism: undecided, since the lowest states are too close to rank with confidence. One has opposed spins and no net moment, and the results here are for another, which is ferromagnetic, with a net moment of 2.00 μB per formula unit (μ₀M = 0.176 T). The moments within atomic spheres, whose radii are about 0.4 of each atom's shortest bond and so grow with it, are Re 0.93, F 0.06 μB.", "This is the lowest state found from 13 collinear starts. On one structure close to the final one, rougher runs with fewer k-points give the states these energies in meV per Re, by the share of Re–Re pairs that are opposed: parallel, 0; none at 5.10 Å and all at 5.24 Å, +0.2; all at 5.10 Å and all at 5.24 Å, +9.6; half at 5.10 Å and none at 5.24 Å, +33. With each relaxed and with the full k-points, the best other state lies within 0.1 meV per Re of it. In the rougher runs, an opposed order at +9.6 meV per Re has a gap in r²SCAN that is 0.18 eV wider than parallel spins'. The list leaves out further states, from +35 up.", "The written symmetry leaves electrons in a partly filled degenerate level, so strains that split it were tried too, and led to this state.", "Parallel spins gain 109 meV per Re on leaving the crystal's symmetry, under which the electrons share a degenerate level's orbitals equally. That comes from filling some of those orbitals rather than others, together with the distortion, and mostly from the filling if the atoms hardly move.", "That distortion strains the crystal by up to 1.7% and shifts atoms by up to 0.02 Å, which is averaged out in the structure above."], "run_times": {"this_calculation": ["The learned potential PET-OMat, finite-difference Hessian to precondition DFT's relaxation, 3 runs: from 8 s (8 atoms) to 11 s (16 atoms) on 4 vCPUs (AMD EPYC), summing to 29 s."]}}], "notes_on_the_results": {"notes": ["Another state ties with parallel spins, which are shown by convention.", "The lowest orders that were compared lie within 1 meV per magnetic atom of each other, so in this method the crystal would order only below about 10 K, if at all, unless other pairs of spins couple more strongly.", "The relaxed crystal is itself among the listed phases, one built by analogy with a form of CsReF₆.", "The magnetic order is undecided, since the lowest states are too close to rank with confidence.", "A distortion to a lower symmetry strains the crystal by up to 2.0% and shifts atoms by up to 0.02 Å, which is averaged out in the structure that is given.", "The band gap is direct, at the zone-boundary point k = (0.5, 0.5, 0). Both edges of the gap belong to the majority spin. Here k is in the reciprocal axes of the conventional cell.", "Without a U, the gap in r²SCAN of a compound with moments on an open d shell can be several times too narrow."]}, "run_times": {"relaxation_and_ground_state": ["Our DFT code, r²SCAN single point, 6 runs (spin-polarised): from 7 s (8 atoms, 175 k-points, light settings) to 34 s (8 atoms, 432 k-points, light settings) on 4 vCPUs, summing to 92 s.", "Our DFT code, r²SCAN single point, 2 runs (spin-polarised): 15 s (8 atoms, 800 k-points) and 40 s (32 atoms, 108 k-points, light settings) on 16 vCPUs.", "Our DFT code, r²SCAN relaxation (8 atoms, 320 k-points, spin-polarised, 4 steps): 19 s on 16 vCPUs (Intel Xeon).", "Our DFT code, r²SCAN single point, 6 runs (8 atoms, light settings): from 5 s (250 k-points) to 11 s (150 k-points, spin-polarised) on 4 vCPUs, summing to 49 s.", "Our DFT code, r²SCAN single point, 10 runs (spin-polarised): from 9 s (16 atoms, 75 k-points, light settings) to 21 s (16 atoms, 80 k-points, light settings) on 16 vCPUs (Intel Xeon), summing to 2.2 min.", "Our DFT code, r²SCAN relaxation, 3 runs (spin-polarised): from 20 s (16 atoms, 75 k-points, 6 steps) to 36 s (16 atoms, 84 k-points, 14 steps) on 16 vCPUs (Intel Xeon), summing to 85 s.", "Our DFT code, r²SCAN single point with band energies, 2 runs (8 atoms, 320 k-points, spin-polarised): 11 s (bands at 5 k-points) and 14 s (bands at 242 k-points) on 16 vCPUs (Intel Xeon).", "Our DFT code, r²SCAN single point with band energies (8 atoms, 96 k-points, bands at 13 k-points, spin-polarised): 9 s on 4 vCPUs (AMD EPYC).", "Our DFT code, r²SCAN+SOC single point with band energies (8 atoms, 96 k-points, bands at 13 k-points): 15 s on 16 vCPUs (Intel Xeon).", "Together these used 99 vCPU-minutes."]}}